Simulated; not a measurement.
{"title": "Co-reactant's ligand exchange, on α-cristobalite SiO₂(101) with 4.9 single silanols per nm²: first RuCp₂ binds at O–H and loses Cp as CpH; and in this step H₂O replaces the grafted group's Cp with OH, releasing CpH", "sort": "co-reactant's ligand exchange", "process": "Steps of this sort occur in a co-reactant's half-cycle of atomic layer deposition. These molecules and this surface are one of many combinations that were calculated for comparison, and need not be a working process.", "equation": "O–Ru(C₅H₅)* + H₂O → O–Ru(OH)* + CpH", "notation": "A star marks what is bound to the surface. The atoms before a grafted atom count the surface's hydrogens that its ligands have taken, and it may be bonded to more. Cp is cyclopentadienyl.", "surface": "α-cristobalite SiO₂(101) with 4.9 single silanols per nm², carrying the product of O–H* + RuCp₂ → O–Ru(C₅H₅)* + CpH. Its Ru atom is bonded to one O and one OH of the face's own", "molecules": ["RuCp₂, bis(cyclopentadienyl)ruthenium", "H₂O, water", "CpH, cyclopentadiene"], "series": [{"series": "on α-cristobalite SiO₂(101) with 4.9 single silanols per nm²: first M(C₅H₅)₂ binds at O–H and loses Cp as CpH; and in this step H₂O replaces the grafted group's Cp with OH, releasing CpH", "what_changes": "the central atom M", "here": "Ru"}, {"series": "on α-cristobalite SiO₂(101) with 4.9 single silanols per nm²: first RuCp₂ binds at O–H and loses Cp as CpH; and in this step HY replaces the grafted group's Cp with Y, releasing CpH", "what_changes": "the molecule HY", "here": "H₂O"}, {"series": "on α-cristobalite SiO₂(101) with 4.9 single silanols per nm²: first RuCp₂ binds at O–H and loses Cp as CpH; and in this step H₂O replaces the grafted group's Cp with OH, releasing CpH, with or without a helper, whose own adsorption counts in energies from the gas", "what_changes": "the helping molecule", "here": "none"}], "method": {"slab": "The slab was cut from the bulk crystal, with two sheets of tetrahedra. Its lowest layers are held at the bulk's places, and their cut bonds are capped with H. Its top was annealed with the learned potential PET-MAD-S 1.6, and r²SCAN+rVV10 then chose among several forms. The cell has r²SCAN+rVV10's own lattice constants. For this record DFT relaxed all but the 40 held atoms of the slab's 122 (RuSi₃₂C₅H₂₀O₆₄), in a periodic cell of 12.86 by 12.86 Å at 99° (1.63 nm²) that is 25 Å high.", "dft": "Plane-wave PAW DFT in our DFT code, with a cutoff of 540 eV (around which the plane waves fade out), the Γ point alone, Gaussian smearing of 0.01 eV and a dipole correction. Each gas is one molecule in a box, at the same cutoff. Structures were converged on r²SCAN+rVV10's own forces, to 0.03 eV/Å unless a doubt says otherwise, by our optimiser, in which a learned potential only chooses the next point. Each energy is then a single point with a search for lower electronic states, magnetic ones included. The values in HSE06-D3(BJ), rev-vdW-DF2, RPBE and ωB97M-V are such single points on r²SCAN+rVV10's structures, and not those methods' own minima or saddles. RPBE has no dispersion term, so can put a state that dispersion binds, as it does a large adsorbed molecule, far too high.", "search": "Paths were searched with the potential PET-MAD (PET-MAD-S 1.6, learned from r²SCAN without spin), with D3(BJ) added. From 6 choices of reacting atoms it relaxed 193 poses with the bonds half made, tried to climb from 12 of them to saddles, and drove the bonds from 20 other starts, and found 15 paths, repeats included. The choices were of these sorts: at the grafted Ru, with the molecule's hydrogen going straight to the C₅H₅; at the grafted Ru, with the molecule's proton passed on by an OH bonded to one Si; at the grafted Ru, with the molecule's proton passed on by an OH bonded to one Ru and one Si. A second learned potential made 127 further searches for saddles and relaxed 200 poses of the adsorbed gas. 4 of the lowest paths were then tried in DFT. The record gives one that runs downhill from the gas if there is one, and otherwise the lowest, preferring those without side reactions. Each saddle has a negative curvature in DFT, and was followed down on both sides. A lower path, or another reaction altogether, may exist. Any barrier between the gas and the path's start wasn't searched for in DFT.", "zero_point_terms": "They are harmonic, from the vibrations of 17 atoms at and around the reacting bonds, with all the others held. Each is for r²SCAN+rVV10's own states, and needn't suit a method whose value is between others.", "warnings": "The optimiser's points go through the program's interface for dynamics, which can warn of a trajectory's energy whenever the search jumps to an unrelated structure. A real change of electronic state at a given structure shows against its single point, and is then listed as a doubt."}, "known_errors": ["This sort of step missed our check against measurements. Against 4 measured apparent activation energies, of silanes with silica's OH and of water with Al–CH₃, with zero-point terms added, r²SCAN+rVV10 was off by 0.27 eV on average (31% of their mean size), and too low in 2. On the same structures the error was 0.26 eV (30%) in HSE06-D3(BJ), 0.28 eV (33%) in rev-vdW-DF2, 0.48 eV (56%) in RPBE. Of 5 differences over 0.3 eV between those cases, r²SCAN+rVV10 had the right sign in 3, and was off by 0.45 eV (55%) on average. One reference was measured in supercritical CO₂, and one is our slope through two measured rates. No barrier of a metal precursor, or on a nitride, was checked. As a rough test of energies, one molecule's ligand exchanges in r²SCAN+rVV10 released this share of a whole cycle's measured heat, which includes the film's condensation: 72% for Al₂O₃.", "In 97 random steps of this kind, searched with one potential, a second search with twice the tries found a path more than 0.1 eV lower, or one with no barrier, in 16, where barriers averaged 0.9 eV. Three slower ones hadn't ended, and neither search can find a mechanism that wasn't among its routes.", "On our structures, mostly of non-metals, VASP's single points repeated 133 of r²SCAN+rVV10's barriers to 0.008 eV on average (1% of their mean size), and 159 reaction energies to 0.012 eV (1%). A finer k-mesh moved such values by under 0.01 eV on average (under 1%), and by 0.17 eV at most.", "Energies are electronic ones, extrapolated to no smearing, with no zero-point, thermal or entropy terms and no spin–orbit coupling. They hold for this slab and coverage, and the slab's size wasn't varied for this case."], "doubts": ["Some of these results are doubtful; see the notes after them."], "reacting_bonds": {"site_and_mechanism": "at the grafted Ru, with the molecule's proton passed on by an OH bonded to one Ru and one Si", "bonds_to_form": ["Ru112–O123", "H124–O104", "H108–C113"], "bonds_to_break": ["O123–H124", "O104–H108"], "bonds_free_to_break_or_stay": ["Ru112–C113", "Ru112–C114", "Ru112–C115", "Ru112–C116", "Ru112–C117"]}, "outcome": "Two saddles were found on the path. The path's largest rise is from the adsorbed complex to the products apart.", "values": [{"quantity": "barrier", "definition": "The energy of saddle 1 less that of the adsorbed complex. It's the path's largest rise from a minimum to a later saddle. The path itself starts 0.03 eV above the latter, and no barrier between those two was calculated.", "eV": null}, {"quantity": "saddle's energy from the gas", "definition": "The energy of saddle 1 less that of the reactants apart. It's negative where the saddle lies below the gas's level.", "eV": null}, {"quantity": "reverse barrier", "definition": "The energy of saddle 1 less that of intermediate 2. It's the largest such rise on the way back from the path's end.", "eV": null}, {"quantity": "largest rise", "definition": "Each method's own largest rise from one state to a later one, between the reactants and the products, among the states that it calculated. In r²SCAN+rVV10 it's from the adsorbed complex to the products apart.", "eV": {"r²SCAN+rVV10": 3.3, "HSE06-D3(BJ)": 3.29, "rev-vdW-DF2": 3.49, "RPBE": 2.82, "ωB97M-V": 3.31}, "agreement": "The slab's 4 methods with dispersion span 0.20 eV, or 6% of r²SCAN+rVV10's value.", "zero_point_term_to_add_eV": {"r²SCAN+rVV10": -0.1}}, {"quantity": "adsorption energy", "definition": "The energy of the adsorbed complex less that of the reactants apart. It's negative where the gas binds, before it reacts. Only places near the reacting sites were searched.", "eV": {"r²SCAN+rVV10": -0.99, "HSE06-D3(BJ)": -0.95, "rev-vdW-DF2": -0.91, "RPBE": -0.5, "ωB97M-V": -0.94}, "agreement": "The slab's 4 methods with dispersion agree on the sign, and span 0.08 eV, or 8% of r²SCAN+rVV10's value. RPBE, without dispersion, has the same sign as r²SCAN+rVV10.", "zero_point_term_to_add_eV": {"r²SCAN+rVV10": 0.12}}, {"quantity": "reaction energy", "definition": "The energy of the products apart less that of the reactants apart. It's negative where the step releases energy. The surface after was relaxed from this path's end, and may not be in its lowest form.", "eV": {"r²SCAN+rVV10": 2.32, "HSE06-D3(BJ)": 2.34, "rev-vdW-DF2": 2.58, "RPBE": 2.32, "ωB97M-V": 2.38}, "agreement": "The slab's 4 methods with dispersion agree on the sign, and span 0.26 eV, or 11% of r²SCAN+rVV10's value. RPBE, without dispersion, has the same sign as r²SCAN+rVV10.", "zero_point_term_to_add_eV": {"r²SCAN+rVV10": 0.02}}, {"quantity": "reaction energy before anything leaves", "definition": "The energy of the path's end less that of the reactants apart.", "eV": {"r²SCAN+rVV10": -0.05, "HSE06-D3(BJ)": 0.23, "rev-vdW-DF2": -0.06, "RPBE": 0.34, "ωB97M-V": 0.46}, "agreement": "The slab's 4 methods with dispersion disagree on the sign, and span 0.52 eV. RPBE, without dispersion, has the opposite sign to r²SCAN+rVV10.", "zero_point_term_to_add_eV": {"r²SCAN+rVV10": 0.06}}, {"quantity": "desorption energy of what leaves", "definition": "The energy of the products apart less that of the path's end. It includes the surface's relaxation afterwards, and no barrier to it was searched for.", "eV": {"r²SCAN+rVV10": 2.36, "HSE06-D3(BJ)": 2.11, "rev-vdW-DF2": 2.65, "RPBE": 1.98, "ωB97M-V": 1.92}, "agreement": "The slab's 4 methods with dispersion agree on the sign, and span 0.73 eV, or 31% of r²SCAN+rVV10's value. RPBE, without dispersion, has the same sign as r²SCAN+rVV10.", "zero_point_term_to_add_eV": {"r²SCAN+rVV10": -0.04}}], "notes": ["Where two minima follow each other on the path, the saddle between them wasn't located. They can differ in conformation or in bonding.", "A separate search over sites and conformers found no product of this equation alone that lies more than 0.05 eV below this path's.", "No rate is given, since the barrier or the vibrations that were calculated don't support one."], "states": {"about": "All of these are r²SCAN+rVV10's, unless a key names another method. An atom's number is its place in the cell, and a bonded neighbour is any atom within about 1.3 times the sum of the covalent radii, which at a saddle can be a mere contact. Energies count from the surface before the step, with any arriving gas far away. An imaginary wavenumber is from DFT's curvature along a direction that the optimiser's model gave, so its size is a lower limit. Stiff vibrations are the harmonic ones above 1300 cm⁻¹, of the atoms around the reacting bonds alone. Atoms' moments are Hirshfeld's. A slab's gap and edges are those of the whole thin slab at its k-points, surface states and underside included, so they aren't the material's own. Where a molecule has no bound empty level, its LUMO is a state of its box. The dipole is the whole cell's, and is positive where its positive end is on top.", "in_order": [{"state": "the surface before the step", "is": "a minimum", "lengths_Å": {"H108–C113": 3.68, "O104–H108": 0.96, "Ru112–C113": 2.08, "Ru112–C114": 2.08, "Ru112–C115": 2.08, "Ru112–C116": 2.11, "Ru112–C117": 2.13}, "bonded_neighbours_Å": {"O104": "H108 0.96, Si81 1.66, Ru112 2.29", "H108": "O104 0.96", "Ru112": "O98 2.06, O104 2.29, C113 2.08, C115 2.08, C114 2.08, C116 2.11, C117 2.13", "C113": "H118 1.08, C117 1.44, C114 1.44, Ru112 2.08", "C114": "H119 1.08, C115 1.43, C113 1.44, Ru112 2.08", "C115": "H120 1.08, C114 1.43, C116 1.45, Ru112 2.08", "C116": "H121 1.08, C117 1.42, C115 1.45, Ru112 2.11", "C117": "H122 1.08, C116 1.42, C113 1.44, Ru112 2.13"}, "bader_charges_e": {"O104": -1.42, "H108": 0.62, "Ru112": 0.86, "C113": -0.08, "C114": -0.09, "C115": -0.09, "C116": -0.1, "C117": -0.1}, "gap_eV": {"r²SCAN+rVV10": 2.28, "HSE06-D3(BJ)": 3.66}, "band_edges_from_the_vacuum_eV": {"r²SCAN+rVV10": {"highest_filled": -4.69, "lowest_empty": -2.41}, "HSE06-D3(BJ)": {"highest_filled": -5.5, "lowest_empty": -1.84}}, "dipole_e_Å": 0.3}, {"state": "the arriving gas", "is": "a molecule of H₂O", "lengths_Å": {"O123–H124": 0.96}, "stiff_vibrations_per_cm": [1642, 3811, 3913], "bonded_neighbours_Å": {"O123": "H124 0.96, H125 0.96", "H124": "O123 0.96"}, "bader_charges_e": {"O123": -1.13, "H124": 0.57}, "homo_lumo_gap_eV": {"r²SCAN+rVV10": 7.22, "HSE06-D3(BJ)": 7.97}}, {"state": "the adsorbed complex", "is": "a minimum off the path, the lowest that was found with the gas whole, which may lie at another site", "energy_eV": -0.99, "lengths_Å": {"O123–H124": 0.97, "O123–Ru112": 2.16, "H125–O104": 1.78}, "bonded_neighbours_Å": {"O104": "H108 0.96, Si81 1.64", "Ru112": "O98 2.07, O123 2.16, C114 2.08, C116 2.09, C113 2.10, C115 2.11, C117 2.13", "O123": "H124 0.97, H125 0.98, Ru112 2.16", "H124": "O123 0.97", "H125": "O123 0.98"}, "bader_charges_e": {"O104": -1.43, "Ru112": 0.87, "O123": -1.22, "H124": 0.63, "H125": 0.64, "sum over the atoms from the gas": 0.06}, "gap_eV": {"r²SCAN+rVV10": 2.25, "HSE06-D3(BJ)": 3.62}, "dipole_e_Å": 0.27, "other_bonds_since_the_reactants": "O104–Ru112 parted"}, {"state": "the path's start", "is": "a minimum", "energy_eV": -0.95, "lengths_Å": {"Ru112–O123": 2.2, "H124–O104": 1.85, "H108–C113": 3.65, "O123–H124": 0.98, "O104–H108": 0.97, "Ru112–C113": 2.12, "Ru112–C114": 2.09, "Ru112–C115": 2.11, "Ru112–C116": 2.09, "Ru112–C117": 2.13}, "other_bonds_since_the_reactants": "O104–Ru112 parted"}, {"state": "saddle 1", "is": "a saddle", "energy_eV": 0.35, "lengths_Å": {"Ru112–O123": 2.06, "H124–O104": 1.19, "H108–C113": 1.98, "O123–H124": 1.24, "O104–H108": 1.64, "Ru112–C113": 2.17, "Ru112–C114": 2.18, "Ru112–C115": 2.15, "Ru112–C116": 2.11, "Ru112–C117": 2.18}, "angles_deg": {"H124–O123–Ru112": 92, "C113–Ru112–O123": 114, "C114–Ru112–O123": 151, "C115–Ru112–O123": 157, "C116–Ru112–O123": 117, "C117–Ru112–O123": 98, "O123–H124–O104": 162, "H108–O104–H124": 75, "O104–H108–C113": 143, "Ru112–C113–H108": 46}, "imaginary_wavenumber_per_cm": 904, "bonded_neighbours_Å": {"O104": "H124 1.19, Si81 1.61", "H108": "Ru112 1.62", "Ru112": "H108 1.62, O98 2.00, O123 2.06, C116 2.11, C115 2.15, C113 2.17, C114 2.18, C117 2.18", "C113": "H118 1.08, C117 1.42, C114 1.45, Ru112 2.17", "C114": "H119 1.08, C115 1.41, C113 1.45, Ru112 2.18", "C115": "H120 1.08, C114 1.41, C116 1.45, Ru112 2.15", "C116": "H121 1.08, C117 1.42, C115 1.45, Ru112 2.11", "C117": "H122 1.08, C113 1.42, C116 1.42, Ru112 2.18", "O123": "H125 0.97, H124 1.24, Ru112 2.06", "H124": "O104 1.19, O123 1.24"}, "bader_charges_e": {"O104": -1.46, "H108": 0.18, "Ru112": 1.02, "C113": -0.07, "C114": -0.06, "C115": -0.1, "C116": -0.11, "C117": -0.08, "O123": -1.15, "H124": 0.64}, "gap_eV": {"r²SCAN+rVV10": 1.72, "HSE06-D3(BJ)": 3.14}, "dipole_e_Å": 0.51, "other_bonds_since_the_reactants": "H108–Ru112 formed, and O104–Ru112 parted"}, {"state": "intermediate 1", "is": "a minimum", "energy_eV": -0.13, "lengths_Å": {"Ru112–O123": 1.92, "H124–O104": 0.98, "H108–C113": 2.44, "O123–H124": 1.86, "O104–H108": 3.04, "Ru112–C113": 2.18, "Ru112–C114": 2.23, "Ru112–C115": 2.23, "Ru112–C116": 2.11, "Ru112–C117": 2.14}, "other_bonds_since_the_reactants": "H108–Ru112 formed, and O104–Ru112 parted"}, {"state": "intermediate 2", "is": "a minimum", "energy_eV": -0.13, "lengths_Å": {"Ru112–O123": 1.92, "H124–O104": 0.97, "H108–C113": 1.95, "O123–H124": 1.88, "O104–H108": 3.1, "Ru112–C113": 2.23, "Ru112–C114": 2.23, "Ru112–C115": 2.11, "Ru112–C116": 2.14, "Ru112–C117": 2.18}, "bonded_neighbours_Å": {"O104": "H124 0.97, Si81 1.62", "H108": "Ru112 1.56", "Ru112": "H108 1.56, O123 1.92, O98 2.03, C115 2.11, C116 2.14, C117 2.18, C114 2.23, C113 2.23", "C113": "H118 1.08, C114 1.41, C117 1.45, Ru112 2.23", "C114": "H119 1.08, C113 1.41, C115 1.43, Ru112 2.23", "C115": "H120 1.08, C114 1.43, C116 1.45, Ru112 2.11", "C116": "H121 1.08, C117 1.41, C115 1.45, Ru112 2.14", "C117": "H122 1.08, C116 1.41, C113 1.45, Ru112 2.18", "O123": "H125 0.97, Ru112 1.92", "H124": "O104 0.97"}, "bader_charges_e": {"O104": -1.49, "H108": 0.0, "Ru112": 1.12, "C113": -0.06, "C114": -0.07, "C115": -0.11, "C116": -0.09, "C117": -0.08, "O123": -1.05, "H124": 0.64}, "gap_eV": {"r²SCAN+rVV10": 1.77, "HSE06-D3(BJ)": 3.2}, "dipole_e_Å": 0.53, "other_bonds_since_the_reactants": "H108–Ru112 formed, and O104–Ru112 parted"}, {"state": "saddle 2", "is": "a saddle", "energy_eV": -0.02, "lengths_Å": {"Ru112–O123": 1.95, "H124–O104": 0.99, "H108–C113": 1.43, "O123–H124": 1.71, "O104–H108": 4.27, "Ru112–C113": 2.16, "Ru112–C114": 2.12, "Ru112–C115": 2.12, "Ru112–C116": 2.16, "Ru112–C117": 2.12}, "angles_deg": {"H124–O123–Ru112": 99, "C113–Ru112–O123": 158, "C114–Ru112–O123": 136, "C115–Ru112–O123": 100, "C116–Ru112–O123": 93, "C117–Ru112–O123": 120, "O123–H124–O104": 169, "H108–O104–H124": 61, "O104–H108–C113": 116, "Ru112–C113–H108": 50}, "imaginary_wavenumber_per_cm": 153, "bonded_neighbours_Å": {"O104": "H124 0.99, Si81 1.61", "H108": "Ru112 1.66", "Ru112": "H108 1.66, O123 1.95, O98 2.02, C115 2.12, C114 2.12, C117 2.12, C116 2.16, C113 2.16", "C113": "H118 1.09, C114 1.45, C117 1.47, Ru112 2.16", "C114": "H119 1.08, C115 1.43, C113 1.45, Ru112 2.12", "C115": "H120 1.08, C116 1.42, C114 1.43, Ru112 2.12", "C116": "H121 1.08, C117 1.42, C115 1.42, Ru112 2.16", "C117": "H122 1.08, C116 1.42, C113 1.47, Ru112 2.12", "O123": "H125 0.97, Ru112 1.95", "H124": "O104 0.99"}, "bader_charges_e": {"O104": -1.51, "H108": 0.01, "Ru112": 1.1, "C113": -0.07, "C114": -0.09, "C115": -0.08, "C116": -0.07, "C117": -0.09, "O123": -1.09, "H124": 0.65}, "gap_eV": {"r²SCAN+rVV10": 2.49, "HSE06-D3(BJ)": 3.86}, "dipole_e_Å": 0.62, "other_bonds_since_the_reactants": "O104–Ru112 parted"}, {"state": "the path's end", "is": "a minimum", "energy_eV": -0.05, "lengths_Å": {"Ru112–O123": 1.96, "H124–O104": 0.99, "H108–C113": 1.25, "O123–H124": 1.67, "O104–H108": 4.85, "Ru112–C113": 2.17, "Ru112–C114": 2.11, "Ru112–C115": 2.15, "Ru112–C116": 2.15, "Ru112–C117": 2.1}, "bonded_neighbours_Å": {"O104": "H124 0.99, Si81 1.61", "H108": "C113 1.25, Ru112 1.80", "Ru112": "H108 1.80, O123 1.96, O98 2.01, C117 2.10, C114 2.11, C116 2.15, C115 2.15, C113 2.17", "C113": "H118 1.09, H108 1.25, C114 1.47, C117 1.48, Ru112 2.17", "C114": "H119 1.08, C115 1.42, C113 1.47, Ru112 2.11", "C115": "H120 1.08, C116 1.41, C114 1.42, Ru112 2.15", "C116": "H121 1.08, C115 1.41, C117 1.42, Ru112 2.15", "C117": "H122 1.08, C116 1.42, C113 1.48, Ru112 2.10", "O123": "H125 0.97, Ru112 1.96", "H124": "O104 0.99"}, "bader_charges_e": {"O104": -1.51, "H108": 0.01, "Ru112": 1.09, "C113": -0.05, "C114": -0.1, "C115": -0.07, "C116": -0.06, "C117": -0.09, "O123": -1.09, "H124": 0.65}, "gap_eV": {"r²SCAN+rVV10": 2.55, "HSE06-D3(BJ)": 3.87}, "dipole_e_Å": 0.59, "other_bonds_since_the_reactants": "H108–Ru112 formed, and O104–Ru112 parted"}, {"state": "the surface after the step", "is": "a minimum", "lengths_Å": {"Ru112–O123": 1.93, "H124–O104": 0.98, "O123–H124": 1.73}, "stiff_vibrations_per_cm": [3333, 3758], "bonded_neighbours_Å": {"O104": "H124 0.98, Si81 1.59", "Ru112": "O123 1.93, O98 2.00, O69 2.14, O97 2.15", "O123": "H125 0.97, Ru112 1.93", "H124": "O104 0.98"}, "bader_charges_e": {"O104": -1.51, "Ru112": 1.07, "O123": -1.09, "H124": 0.65}, "moments_muB": {"cell": 2.0, "Ru112": 1.71}, "gap_eV": {"r²SCAN+rVV10": 1.39, "HSE06-D3(BJ)": 3.0}, "band_edges_from_the_vacuum_eV": {"r²SCAN+rVV10": {"highest_filled": -5.05, "lowest_empty": -3.66}, "HSE06-D3(BJ)": {"highest_filled": -5.97, "lowest_empty": -2.97}}, "dipole_e_Å": -0.29, "other_bonds_since_the_reactants": "O69–Ru112 and O97–Ru112 formed, and O104–Ru112 parted"}, {"state": "the leaving gas", "is": "a molecule of C₅H₆", "lengths_Å": {"H108–C113": 1.1}, "bonded_neighbours_Å": {"H108": "C113 1.10", "C113": "H108 1.10, H118 1.10, C117 1.50, C114 1.50", "C114": "H119 1.08, C115 1.35, C113 1.50", "C115": "H120 1.08, C114 1.35, C116 1.46", "C116": "H121 1.08, C117 1.35, C115 1.46", "C117": "H122 1.08, C116 1.35, C113 1.50"}, "bader_charges_e": {"H108": 0.03, "C113": 0.02, "C114": -0.05, "C115": -0.04, "C116": -0.04, "C117": -0.05}, "homo_lumo_gap_eV": {"r²SCAN+rVV10": 4.15, "HSE06-D3(BJ)": 5.0}}]}, "structures": {"about": "Positions in Å of the reacting groups and the atoms that hold them, with the vacuum along +z. The slab is periodic in its plane, so two bonded atoms may be printed a cell apart. The minima and saddles are r²SCAN+rVV10's.", "the path's start": "Si81 5.03 12.25 12.75; O98 1.26 11.63 13.67; O104 4.86 11.60 14.24; H108 4.69 10.65 14.28; Ru112 1.58 10.83 15.53; C113 2.45 9.49 16.92; C114 2.02 8.80 15.73; C115 0.60 8.97 15.60; C116 0.18 9.80 16.68; C117 1.31 10.10 17.51; H118 3.46 9.55 17.28; H119 2.66 8.27 15.05; H120 -0.02 8.56 14.81; H121 -0.83 10.17 16.84; H122 1.30 10.72 18.39; O123 2.77 12.68 15.76; H124 3.60 12.43 15.31; H125 2.41 13.43 15.26", "saddle 1": "Si81 5.03 12.30 12.85; O98 1.34 11.50 13.77; O104 4.84 11.75 14.35; H108 3.76 10.63 14.88; Ru112 2.24 10.78 15.40; C113 3.50 9.24 16.27; C114 2.45 8.62 15.48; C115 1.21 9.00 16.03; C116 1.49 9.88 17.15; C117 2.90 9.98 17.32; H118 4.55 9.12 16.08; H119 2.62 7.97 14.64; H120 0.24 8.72 15.67; H121 0.76 10.40 17.75; H122 3.42 10.59 18.05; O123 3.01 12.69 15.58; H124 4.04 12.37 14.97; H125 2.57 13.35 15.04", "saddle 2": "Si81 5.06 12.21 12.78; O98 1.35 11.43 13.76; O104 4.91 11.39 14.16; H108 1.27 9.19 14.60; Ru112 1.82 10.49 15.49; C113 1.12 8.48 15.83; C114 0.32 9.44 16.56; C115 1.17 10.13 17.48; C116 2.49 9.62 17.35; C117 2.49 8.65 16.31; H118 0.74 7.62 15.28; H119 -0.74 9.60 16.42; H120 0.87 10.94 18.11; H121 3.37 9.99 17.85; H122 3.35 8.12 15.92; O123 2.87 12.11 15.77; H124 4.24 11.70 14.83; H125 2.54 12.81 15.20", "the path's end": "Si81 5.06 12.20 12.78; O98 1.31 11.45 13.74; O104 4.91 11.36 14.15; H108 0.58 9.24 14.71; Ru112 1.68 10.46 15.45; C113 0.75 8.52 15.72; C114 0.41 9.46 16.80; C115 1.59 9.83 17.51; C116 2.70 9.22 16.87; C117 2.23 8.46 15.76; H118 0.12 7.71 15.38; H119 -0.60 9.79 17.03; H120 1.63 10.55 18.31; H121 3.74 9.39 17.11; H122 2.85 7.92 15.07; O123 2.88 11.97 15.77; H124 4.21 11.62 14.82; H125 2.56 12.71 15.23"}, "notes_on_the_results": {"doubts": ["Another proposed path, which might be lower, came to nothing in DFT. The path has a hump, at which no saddle was found.", "The total spin changes between the path's end and the products apart. The crossing between the spin states wasn't calculated, and may lie higher or slow the step."]}, "run_times": ["search for the lowest product with the learned potential PET-MAD and D3(BJ), 2 runs (125 to 133 atoms): 443 to 969 s each on 16 vCPUs (AMD EPYC, Intel Xeon).", "first guesses at the step's saddles with the learned potential PET-MAD and D3(BJ), 3 runs (125 to 133 atoms): 403 to 740 s each on 16 vCPUs (AMD EPYC, Intel Xeon).", "relaxations with a learned potential, and not DFT, 3 runs (114 to 125 atoms): 44 to 51 s each on one shared H100.", "checks of the proposed structures with the learned potential PET-MAD and D3(BJ), 3 runs (125 to 133 atoms): 109 to 531 s each on 8 vCPUs (AMD EPYC, Intel Xeon).", "r²SCAN+rVV10 relaxation in our DFT code, with the learned potential PET-MAD choosing the steps, 24 runs (112 to 125 atoms): 32 to 899 s each on 16 vCPUs (AMD EPYC, Intel Xeon).", "r²SCAN+rVV10 single point in our DFT code, with a search for lower electronic states, 30 runs (112 to 125 atoms): 43 to 566 s each on 16 vCPUs (AMD EPYC, Intel Xeon).", "r²SCAN+rVV10 relaxation of a molecule in our DFT code, with the learned potential PET-MAD choosing the steps, 4 runs (3 to 21 atoms): 12 to 42 s each on 8 vCPUs (AMD EPYC).", "r²SCAN+rVV10 single point of a molecule in our DFT code, with a search for lower electronic states, 4 runs (3 to 21 atoms): 15 to 69 s each on 8 vCPUs (AMD EPYC).", "search for the step's paths with the learned potential PET-MAD and D3(BJ) (125 atoms): 8,005 s on 16 vCPUs (AMD EPYC).", "searches for saddles and their ends with a learned potential, and not DFT, 3 runs (125 atoms): 16 to 689 s each on one shared H100.", "turning groups about their bonds, with no energies: 3 s on 4 vCPUs (AMD EPYC).", "r²SCAN+rVV10 search for saddles and their ends in our DFT code, with the learned potential PET-MAD choosing the steps (125 atoms): 4,713 s on 16 vCPUs (AMD EPYC).", "rev-vdW-DF2 single point of a molecule in our DFT code, with a search for lower electronic states, 2 runs (3 to 11 atoms): 11 to 24 s each on 8 vCPUs (AMD EPYC).", "RPBE single point of a molecule in our DFT code, with a search for lower electronic states, 2 runs (3 to 11 atoms): 6 to 16 s each on 8 vCPUs (AMD EPYC).", "HSE06-D3(BJ) single point of a molecule in our DFT code, with a search for lower electronic states, 2 runs (3 to 11 atoms): 12 to 36 s each on 8 vCPUs (AMD EPYC).", "ωB97M-V single point of a molecule in our DFT code, with a search for lower electronic states, 2 runs (3 to 11 atoms): 34 to 93 s each on 8 vCPUs (AMD EPYC).", "rev-vdW-DF2 single point in our DFT code, with a search for lower electronic states, 2 runs (122 to 125 atoms): 58 to 69 s each on 16 vCPUs (AMD EPYC).", "RPBE single point in our DFT code, with a search for lower electronic states, 2 runs (122 to 125 atoms): 68 s each on 16 vCPUs (Intel Xeon).", "HSE06-D3(BJ) single point in our DFT code, with a search for lower electronic states, 2 runs (122 to 125 atoms): 16 to 20 s each on one H200.", "ωB97M-V single point in our DFT code, with a search for lower electronic states, 2 runs (122 to 125 atoms): 41 to 55 s each on one H200.", "rev-vdW-DF2 single points on 5 structures in our DFT code, with a search for lower electronic states (125 atoms): 299 s on 16 vCPUs (AMD EPYC).", "RPBE single points on 5 structures in our DFT code, with a search for lower electronic states (125 atoms): 185 s on 16 vCPUs (AMD EPYC).", "HSE06-D3(BJ) single points on 5 structures in our DFT code, with a search for lower electronic states (125 atoms): 87 s on one H200.", "ωB97M-V single points on 5 structures in our DFT code, with a search for lower electronic states (125 atoms): 244 s on one H200.", "r²SCAN+rVV10 force constants by finite differences in our DFT code, 7 runs (114 to 125 atoms): 700 to 1,372 s each on 16 vCPUs (AMD EPYC, Intel Xeon).", "r²SCAN+rVV10 force constants by finite differences in our DFT code, 2 runs (3 to 11 atoms): 35 to 351 s each on 8 vCPUs (AMD EPYC)."]}